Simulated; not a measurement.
{"formula": "La3Pt2Zn2Si4", "space_group": "Immm", "property": "optical response and colour of a metal", "method": {"name": "r²SCAN", "program": "dft", "known_error": "In our tests on 21 metals, its reflectance near 633 nm missed the measured one by 4 percentage points in the median, but by 19 to 28 in copper, TiN and AuAl₂, and in an earlier test by 38 in VN."}, "notes": ["The spectrum is that of independent particles, without local fields or spin–orbit coupling. The free electrons' damping isn't calculated, but taken as 0.1 eV. The transitions between bands are smeared by 0.1 eV, and their lifetimes, which would smooth peaks and dips, are left out.", "A reflectance is a flat surface's at normal incidence, and the colour is that of its mirror reflection in daylight. They and ε are means over polarisations. The film is free-standing and has that mean ε, and the sunlight is AM1.5G. The sphere is far smaller than the wavelength, and a value for a range is a mean over photon energy. The dip is the lowest clear local minimum from 390 to 750 nm, and its place is only rough.", "r²SCAN misplaces the f levels of La, so the transitions from or to them are unreliable.", "The lowest plasmon is taken as the first energy at which ε₁ rises through zero with an ε₂ under 2, or under 5 if that zero is sharp. The strongest peak of energy loss can lie far higher. Over 8 eV ε₁ often grazes zero, so the plasmon can be many eV wide, and another zero could have counted. Its energy hasn't been tested against measurement."], "structure": {"cell": {"a": 4.26, "b": 4.254, "c": 24.988}, "sites": [["La", "2a", 0, 0, 0], ["La", "4j", 0.5, 0, 0.3534], ["Pt", "4j", 0.5, 0, 0.0952], ["Zn", "4i", 0, 0, 0.2497], ["Si", "4i", 0, 0, 0.4513], ["Si", "4j", 0.5, 0, 0.1918]], "relaxed_in": "r²SCAN", "starting_structure": "a calculated one from the Open Quantum Materials Database"}, "values": {"unscreened_plasma_energy_of_free_electrons_eV": 3.03, "least_unscreened_plasma_energy_over_polarisations_eV": 2.32, "polarisation_of_plasmon_and_onset": "along a", "lowest_plasmon_eV": 13.8, "interband_onset_eV": null, "reflectance_percent": {"450 nm": 48, "550 nm": 49, "633 nm": 45, "650 nm": 44}, "permittivity_at_633_nm": {"ε1": 8.6, "ε2": 17}, "dip_in_reflectance": {"wavelength_nm": 690, "reflectance_percent": 43}, "interband_ε2": {"0.5 eV": 47, "0.75 eV": 34, "1 eV": 26, "1.25 eV": 21, "1.5 eV": 14, "2 eV": 17, "3 eV": 14, "5 eV": 8.4}, "colour_CIELAB": {"L*": 75, "a*": -4, "b*": 0, "C*": 4}, "sunlight_absorbed_by_an_opaque_piece_percent": 48, "daylight_through_a_10_nm_film_percent": 24, "width_of_hyperbolic_range_eV": 0.0, "absorption_of_a_small_sphere_in_water_um2_per_um3": {"400 to 700 nm": 14, "700 to 1350 nm": 7.0}, "mean_interband_ε2_from_800_to_2500_nm": 27}, "ground_state": {"method": "r²SCAN", "program": "dft", "energy_above_hull_meV_per_atom": 10, "magnetic_order": "none"}, "notes_on_the_results": {"notes": ["The free electrons' plasma energy is 3.03 eV (3.4 along a, 3.3 along b and 2.3 along c). The plasmon is given for light polarised along a, where the crystal conducts best. That polarisation's ε₁ first rises through zero at 0.95 eV, but with an ε₂ of 14 that is too damped to count as a plasmon. The lowest zero that is sharp, or has little loss, is the plasmon at 13.80 eV.", "Up to 8 eV, the mean ε₂ of the transitions between bands has a local peak of 19 at 2.3 eV. For light polarised along a, the ε₂ of the transitions between bands is already over 1 at 0.3 eV, the lowest energy that is looked at, so no onset is given. A clear window, in which it stays under 1 just above the plasmon, is looked for only where the plasmon lies under 5 eV.", "At 633 nm, by axis, ε is 14 + 19i along a, 5.2 + 11i along b and 6.2 + 20i along c. Depending on the polarisation, it reflects 48% along a, 38% along b and 50% along c, a contrast of 12 points.", "The absorption of a small sphere of it in water has no strong, clear peak between 0.5 and 5 eV, but rises to 58 μm² per μm³ by 5 eV. The sphere's plasmon needs ε₁ near −3.5 and a small ε₂.", "From 2.45 eV to 4.27 eV, ε₁ is negative for one polarisation and positive for another, and that is the widest of several such stretches. But to count as hyperbolic it has to be larger in size than ε₂ in both, and no such range is 0.05 eV wide. Within that stretch it comes nearest at 2.68 eV, where ε is 2.2 + 14i along a, 2.8 + 17i along b and −2.1 + 16i along c."]}, "run_times": {"this_property": ["r²SCAN single point with independent-particle optics (11 atoms, 256 k-points, 128-point k-mesh for the optics, 167 bands, k·p interpolation between the k-points): 3.0 min on 4 vCPUs (AMD EPYC)."]}}